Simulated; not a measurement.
{"title": "Selective deposition: a molecule's loss from a full layer of SiMe₃(OMe) [methoxytrimethylsilane] on bare Ru(0001), by H₂ [hydrogen]", "notation": "A star marks what is bound to the surface. Where an atom or a bond is called the face's, it may be the layer's.", "scope": "Only a few sorts of loss were searched, and “the by-product” is whatever leaves the layer. The co-reactant has to react within the layer. Any that splits elsewhere on the metal and diffuses in is left out. No other isomer of what leaves was searched.", "series": [{"series": "Selective deposition: a molecule's loss from a layer of SiMe₃(OMe) [methoxytrimethylsilane] on each surface, by H₂ [hydrogen]", "what_changes": "the surface"}, {"series": "Selective deposition: a molecule's loss from a layer of each inhibitor on bare Ru(0001), by H₂ [hydrogen]", "what_changes": "the inhibitor"}, {"series": "Selective deposition: a molecule's loss from a layer of SiMe₃(OMe) [methoxytrimethylsilane] on bare Ru(0001), by each co-reactant", "what_changes": "the co-reactant"}], "method": {"slab": "The slab was cut from the bulk crystal, with 4 atomic layers. The lowest 2 are held at the bulk's places. Its pattern was then repeated in a wider cell. It carries a layer of SiC₄H₁₁O from SiMe₃(OMe), held by C–Ru and O–Ru bonds (SiMe₃(OMe) → SiC₄H₁₁O* + ½ H₂), with 4 in the cell, or 2.5 per nm². Learned potentials proposed that packing, and it's full by our own criterion. For each sort of loss up to three molecules were tried, from the half that the potential finds better held (or the nearest pairs, for a disulfide), and the easiest is given. A weaker one may go sooner, and the last ones later. For this record DFT relaxed all but the 50 held atoms of the slab's 168 (Ru₁₀₀Si₄C₁₆H₄₄O₄), in a periodic cell of 13.49 by 13.49 Å at 120° (1.57 nm²) that is 27.5 Å high.", "dft": "Plane-wave PAW DFT, with a cutoff of 540 eV (around which the plane waves fade out), a 2×2 mesh of k-points shifted from Γ by 0.5 and 0.5 of a step, Gaussian smearing of 0.2 eV and a dipole correction. Each gas is one molecule in a box, at the same cutoff. Structures were converged on r²SCAN+rVV10's own forces, to 0.03 eV/Å unless a doubt says otherwise, by our optimiser, in which a learned potential only chooses the next point. Each energy is then a single point with a search for lower electronic states, magnetic ones included. The values in optB88-vdW, rev-vdW-DF2 and RPBE are such single points on r²SCAN+rVV10's structures, and not those methods' own minima or saddles. RPBE has no dispersion term, so can put a state that dispersion binds, as it does a large adsorbed molecule, far too high.", "search_for_poses": "The bound state is the lowest unreacted one that the searches for reactions met, so only places near the reacting sites were tried.", "search_for_reactions": "The sorts of reaction were chosen by rule, from the molecule's groups and the face's sites. Each was searched with the potential PET-MAD (PET-MAD-S 1.6, learned from r²SCAN without spin), with D3(BJ) added, from many docked starts at a few sites of each kind, by climbing from half-made bonds and by driving them. DFT followed the likeliest paths of the likeliest sorts, going by their tops and by how firmly their products are held. A product is its own path's, and a lower one may lie at another site. A saddle has a negative curvature in DFT, and was followed down on both sides. No barrier was searched for between the gas, the bound state and a path's own start. A lower path, or another reaction altogether, may exist.", "warnings": "The optimiser's points go through the program's interface for dynamics, which can warn of a trajectory's energy whenever the search jumps to an unrelated structure. A real change of electronic state at a given structure shows against its single point, and is then listed as a doubt.", "states": "All of these are r²SCAN+rVV10's, unless a key names another method. An atom's number is its place in the cell, and a bonded neighbour is any atom within about 1.3 times the sum of the covalent radii, which at a saddle can be a mere contact. Energies count from the surface before the step, with any arriving gas far away. An imaginary wavenumber is from DFT's curvature along a direction that the optimiser's model gave, so its size is a lower limit. Where a molecule has no bound empty level, its LUMO is a state of its box. The dipole is the whole cell's, and is positive where its positive end is on top. Lists of vibrations hold the other atoms still, and so can give a smaller imaginary one. Positions are those of the molecule and the atoms that hold it, with the vacuum along +z."}, "known_errors": ["This method's transition states missed our check against measurements: r²SCAN+rVV10 put 18 of 19, mostly of small molecules on silicon and metals, lower against the gas than experiments do, and was off by 0.38 eV on average (76% of their mean size, or 3.7 decades in a rate at 250 °C), and rev-vdW-DF2 by 0.30 eV (59%). A second check judged r²SCAN+rVV10's mean errors by pass marks that we fixed beforehand. Its measurements are mostly of small molecules, and its desorptions mostly of weakly bound ones, near 200 K. The 55 free-energy barriers to desorption from metals were 22% off, mostly too high, which passes, but is no better than guessing one value for all (rev-vdW-DF2 was 30% off, mostly too low, and misses). Without Au and Ag r²SCAN+rVV10's error is 32%, which would miss. The 31 on bare oxides and graphite were 18% off, which passes (rev-vdW-DF2 was 29% off, and misses). The 20 prefactors of desorption were 1.5 decades off, mostly too high, which only just passes, but is no better than guessing one value for all. The 16 free-energy barriers to a first reaction on metals were 26% off, mostly too low, which misses (rev-vdW-DF2 was 26% off, mostly too low, and misses). The 14 free-energy barriers to a layer's decomposition on metals were 51% off, mostly too high, which misses, and is no better than guessing one value for all (rev-vdW-DF2 was 50% off, and misses). The worst was four times too high, in a perfect layer that left its fragments no free site, and 3 more layers gave no value. The 10 chances that a precursor reacts at a collision were 4.2 decades off, too high in 8, which misses, and is no better than guessing one value for all (rev-vdW-DF2 was 4.0 decades off, too high in 8, and misses). About half of those references are our estimates from the dose that saturates a face, whereas the calculation is for its best site. The 12 chances that H₂ or CH₄ reacts at a collision with a metal were 1.6 decades off, too high in 12, which passes (rev-vdW-DF2 was 1.0 decades off, too high in 10, and passes). The 43 full layers' densities were 27% off, which misses. On metals the outcome was right for 42 of 43 molecules that react on heating, and 18 of 27 that leave whole, which misses. Another 5 of its slowest cases hadn't ended. No rate was checked for a precursor of Mo, Ru or Hf, on a native oxide, or for any precursor on a layer.", "Outside the rates, energies are electronic ones, extrapolated to no smearing, with no zero-point, thermal or entropy terms and no spin–orbit coupling. They hold for this slab and coverage, and the slab's size wasn't varied for this case.", "The layer is one small, perfect patch, and its neighbours' rearranging adds noise to every energy. A molecule beside a gap, a step or an earlier loss may go much sooner. One that has made further bonds to the face or to its neighbours, which this layer leaves out, may go much later.", "These are calculated steps on ideal slabs, and no forecast of whether or where a film grows, even where the methods agree. A rule that we built on such steps called 22 of 50 published cases of selective deposition rightly (44%), where always saying “no selectivity” gets 25."], "doubts": ["Some of these results are doubtful; see the notes after them."], "reactions": [{"sort": "the group's replacement by the co-reactant", "equation": "C₄H₁₁OSi* + H₂ → SiMe₃(OMe) + H*", "reacting_bonds": {"where_the_path's_search_began": "at a Ru atom bonded to nine Ru, for the first molecule that was tried", "bonds_to_form": ["H170–C136"], "bonds_to_break": ["H169–H170"], "pairs_that_the_search_drew_together": ["H169–Ru95"], "bonds_free_to_break_or_stay": ["C136–Ru91", "C136–Ru96", "C136–Ru100", "O148–Ru92"]}, "outcome": "One saddle was found on the path.", "doubts": ["Some of these results are doubtful; see the notes after them."], "values": [{"quantity": "energy of the highest saddle, from the reactants apart", "eV": {"r²SCAN+rVV10": 0.15, "optB88-vdW": 0.28, "rev-vdW-DF2": 0.23, "RPBE": 0.29}, "agreement": "The slab's 3 methods with dispersion agree on the sign, and span 0.13 eV, or 87% of r²SCAN+rVV10's value. RPBE, without dispersion, has the same sign as r²SCAN+rVV10."}, {"quantity": "largest rise to a saddle on the path itself", "definition": "The energy of the saddle less that of the path's start.", "eV": {"r²SCAN+rVV10": 1.19, "optB88-vdW": 1.0, "rev-vdW-DF2": 1.07, "RPBE": 0.8}, "agreement": "The slab's 3 methods with dispersion span 0.19 eV, or 16% of r²SCAN+rVV10's value."}, {"quantity": "reaction energy with all the products on the surface, from the reactants apart", "eV": {"r²SCAN+rVV10": -0.64, "optB88-vdW": -0.68, "rev-vdW-DF2": -0.6, "RPBE": -0.92}, "agreement": "The slab's 3 methods with dispersion agree on the sign, and span 0.08 eV, or 13% of r²SCAN+rVV10's value. RPBE, without dispersion, has the same sign as r²SCAN+rVV10."}, {"quantity": "reaction energy with the by-product in the gas, from the reactants apart", "eV": {"r²SCAN+rVV10": 0.18, "optB88-vdW": 0.21, "rev-vdW-DF2": 0.05, "RPBE": -1.83}, "agreement": "The slab's 3 methods with dispersion agree on the sign, and span 0.16 eV, or 89% of r²SCAN+rVV10's value. RPBE, without dispersion, has the opposite sign to r²SCAN+rVV10."}, {"quantity": "desorption energy of the by-product, which includes the surface's relaxation afterwards, with no barrier searched for", "eV": {"r²SCAN+rVV10": 0.82, "optB88-vdW": 0.89, "rev-vdW-DF2": 0.64, "RPBE": -0.91}, "agreement": "The slab's 3 methods with dispersion agree on the sign, and span 0.25 eV, or 30% of r²SCAN+rVV10's value. RPBE, without dispersion, has the opposite sign to r²SCAN+rVV10."}], "states": [{"state": "the path's start", "is": "a minimum", "energy_eV": -1.04, "lengths_Å": {"H170–C136": 2.8, "H169–H170": 2.11, "H169–Ru95": 1.83, "C136–Ru91": 2.19, "C136–Ru96": 2.33, "C136–Ru100": 2.7, "O148–Ru92": 2.36}, "bonded_neighbours_Å": {"Ru91": "H170 1.79, H169 1.88, C136 2.19, 9 Ru at 2.63 to 2.81", "Ru92": "O148 2.36, 9 Ru at 2.56 to 2.76", "Ru95": "H169 1.83, 9 Ru at 2.57 to 2.76", "Ru96": "H137 1.92, C136 2.33, 9 Ru at 2.56 to 2.76", "Ru100": "9 Ru at 2.55 to 2.72", "C136": "H138 1.10, H137 1.16, Si135 1.86, Ru91 2.19, Ru96 2.33", "O148": "C147 1.43, Si135 1.69, Ru92 2.36", "H169": "Ru95 1.83, Ru91 1.88, Ru86 1.93", "H170": "Ru87 1.74, Ru91 1.79"}, "bader_charges_e": {"Ru91": 0.23, "Ru92": 0.15, "Ru95": 0.03, "Ru96": 0.07, "Ru100": 0.02, "C136": -1.04, "O148": -1.39, "H169": -0.28, "H170": -0.23, "sum over the atoms from the gas": -0.51}, "work_function_eV": 3.17, "dipole_e_Å": 1.72, "other_bonds_since_the_reactants": "Ru86–H169, Ru87–H170, Ru91–H169 and Ru91–H170 formed"}, {"state": "the saddle", "is": "a saddle", "energy_eV": 0.15, "lengths_Å": {"H170–C136": 1.52, "H169–H170": 2.28, "H169–Ru95": 1.83, "C136–Ru91": 2.29, "C136–Ru96": 3.14, "C136–Ru100": 3.41, "O148–Ru92": 2.56}, "angles_deg": {"H169–H170–C136": 85, "Ru91–C136–H170": 47, "Ru96–C136–H170": 85, "Ru100–C136–H170": 99}, "imaginary_wavenumber_per_cm": 1066, "bonded_neighbours_Å": {"Ru91": "H170 1.67, H169 1.88, C136 2.29, 9 Ru at 2.65 to 2.78", "Ru92": "9 Ru at 2.56 to 2.77", "Ru95": "H169 1.83, 9 Ru at 2.56 to 2.74", "Ru96": "9 Ru at 2.55 to 2.72", "Ru100": "9 Ru at 2.55 to 2.71", "C136": "H138 1.09, H137 1.10, Si135 1.85, Ru91 2.29", "O148": "C147 1.42, Si135 1.68", "H169": "Ru95 1.83, Ru86 1.85, Ru91 1.88", "H170": "Ru91 1.67"}, "bader_charges_e": {"Ru91": 0.12, "Ru92": 0.11, "Ru95": 0.02, "Ru96": -0.01, "Ru100": -0.04, "C136": -0.94, "O148": -1.4, "H169": -0.28, "H170": -0.01}, "work_function_eV": 3.14, "dipole_e_Å": 1.75, "other_bonds_since_the_reactants": "Ru86–H169 formed, and Ru96–H137 parted"}, {"state": "the path's end", "is": "a minimum", "energy_eV": -0.64, "lengths_Å": {"H170–C136": 1.09, "H169–H170": 2.79, "H169–Ru95": 1.9, "C136–Ru91": 3.78, "C136–Ru96": 3.6, "C136–Ru100": 4.0, "O148–Ru92": 2.87}, "bonded_neighbours_Å": {"Ru91": "H169 1.88, 9 Ru at 2.58 to 2.72", "Ru92": "9 Ru at 2.58 to 2.73", "Ru95": "H169 1.90, 9 Ru at 2.56 to 2.76", "Ru96": "9 Ru at 2.55 to 2.73", "Ru100": "9 Ru at 2.55 to 2.71", "C136": "H170 1.09, H137 1.09, H138 1.10, Si135 1.86", "O148": "C147 1.42, Si135 1.68", "H169": "Ru91 1.88, Ru95 1.90, Ru86 1.90", "H170": "C136 1.09"}, "bader_charges_e": {"Ru91": 0.01, "Ru92": 0.04, "Ru95": 0.02, "Ru96": -0.03, "Ru100": -0.05, "C136": -0.78, "O148": -1.41, "H169": -0.3, "H170": 0.02}, "work_function_eV": 3.28, "dipole_e_Å": 1.63, "other_bonds_since_the_reactants": "Ru86–H169 and Ru91–H169 formed, and Ru96–H137 parted"}, {"state": "the surface after the step", "is": "a minimum", "lengths_Å": {"H169–Ru95": 1.89}, "bonded_neighbours_Å": {"Ru91": "H169 1.88, 9 Ru at 2.59 to 2.71", "Ru92": "9 Ru at 2.55 to 2.72", "Ru95": "H169 1.89, 9 Ru at 2.56 to 2.76", "Ru96": "9 Ru at 2.55 to 2.72", "Ru100": "9 Ru at 2.55 to 2.72", "H169": "Ru91 1.88, Ru95 1.89, Ru86 1.90"}, "bader_charges_e": {"Ru91": 0.0, "Ru92": -0.05, "Ru95": 0.03, "Ru96": -0.06, "Ru100": -0.06, "H169": -0.3}, "work_function_eV": 3.46, "dipole_e_Å": 1.48, "other_bonds_since_the_reactants": "Ru86–H169 and Ru91–H169 formed"}, {"state": "the leaving gas", "is": "a molecule of SiC₄H₁₂O", "lengths_Å": {"H170–C136": 1.09}, "bonded_neighbours_Å": {"C136": "H137 1.09, H170 1.09, H138 1.09, Si135 1.86", "O148": "C147 1.41, Si135 1.65", "H170": "C136 1.09"}, "bader_charges_e": {"C136": -0.74, "O148": -1.42, "H170": 0.01}, "homo_lumo_gap_eV": {"r²SCAN+rVV10": 6.26}}], "vibrations_at_its_top": {"method": "r²SCAN+rVV10, harmonic, with imaginary wavenumbers written as negative", "moving_atoms": "C4H13ORuSi", "zero_point_energy_less_the_reactants_eV": 0.07, "wavenumbers_per_cm": [3113, 3092, 3091, 3085, 3077, 3048, 3015, 3008, 3005, 2912, 2869, 1799, 1475, 1458, 1453, 1448, 1443, 1441, 1438, 1346, 1266, 1260, 1224, 1181, 1168, 1067, 1004, 958, 916, 850, 835, 823, 777, 745, 726, 718, 685, 652, 619, 412, 391, 359, 285, 262, 238, 204, 192, 182, 174, 173, 170, 165, 135, 121, 99, 80, 76, 63, 30, -1068]}, "positions_Å": {"the saddle": "Ru86 9.46 5.41 12.30; Ru91 8.07 7.81 12.44; Ru92 5.34 7.83 12.34; Ru95 10.81 7.79 12.30; Ru96 6.74 10.13 12.27; Ru100 9.45 10.12 12.28; Si135 6.44 7.89 15.85; C136 7.76 8.36 14.65; H137 7.66 9.44 14.47; H138 8.75 8.16 15.06; C139 6.15 9.25 17.10; H140 5.75 10.13 16.59; H141 5.45 8.96 17.89; H142 7.09 9.53 17.58; C143 6.86 6.29 16.72; H144 5.98 5.78 17.12; H145 7.52 6.50 17.56; H146 7.38 5.61 16.05; C147 3.81 7.50 15.50; O148 5.07 7.76 14.89; H149 3.66 8.14 16.37; H150 3.74 6.45 15.80; H151 3.02 7.71 14.76; H169 9.51 6.97 13.29; H170 7.30 7.19 13.79", "the surface after the step": "Ru86 9.43 5.43 12.30; Ru91 8.07 7.78 12.32; Ru92 5.40 7.83 12.30; Ru95 10.77 7.79 12.31; Ru96 6.76 10.09 12.28; Ru100 9.43 10.10 12.30; H169 9.42 7.01 13.37"}, "notes_on_the_results": {"doubts": ["At the path's start H169–H170 parted already. No saddle was located for that, and one may lie higher.", "One of the potential's lowest adsorbed complexes reacted as DFT relaxed it, by this step or another, so there may be a way with no barrier."]}}], "rates": {"about": "Rates are by transition-state theory, from each named method's energies on r²SCAN+rVV10's structures, with a value for each temperature. The spread is the range of the methods' logarithms. rev-vdW-DF2 and optB88-vdW are close kin, so their agreement shows little. Gases are ideal, with their translation, rigid rotation, symmetry number and spin. Calculated vibrations are r²SCAN+rVV10's harmonic ones, of the whole molecule and of the surface's light atoms that it engages. A small imaginary one counts as real, and any under 50 cm⁻¹ is raised to that. Every site is taken to cover 0.2 nm², to match the calculated one, to ignore its neighbours and to trap each molecule that strikes it while it's empty. Desorption follows from that by detailed balance. “At once” marks a constant over kT/h, about 10¹³ s⁻¹, where this theory fails and no spread is given. A reaction's rate is how fast an unreacted site is converted for good, if that were its only reaction. A layer's group that leaves as a molecule counts as lost only once it's in the gas. The rate includes the wait for a molecule, so it can't exceed the collisions, and methods that all reach that limit may still differ on the barrier. Tunnelling, other conformers and a weakly bound molecule's free gliding are left out, so the spread isn't the whole error. These are single steps on an ideal face, and not rates of growth.", "celsius": [150, 250, 350, 450], "gas_pressure_Pa": 10, "log10_collisions_with_a_site_per_second": [5.3, 5.2, 5.2, 5.1], "reactions": [{"equation": "C₄H₁₁OSi* + H₂ → SiMe₃(OMe) + H*", "note": "Its path passes through a minimum at -1.04 eV in r²SCAN+rVV10, and its rate includes the wait there, with another state's vibrations standing in for that minimum's.", "vibrations": "calculated", "log10_reverse_rate_constant_per_second": {"r²SCAN+rVV10": [4.4, 6.0, 7.0, 7.7], "rev-vdW-DF2": [4.0, 5.6, 6.7, 7.5], "optB88-vdW": [2.5, 4.4, 5.6, 6.6], "spread": [1.9, 1.6, 1.4, 1.1]}, "desorption_of_its_by_product": {"log10_prefactor_per_second_at_250_C": 18.0, "arrhenius_activation_energy_eV_at_250_C": {"r²SCAN+rVV10": 0.73, "rev-vdW-DF2": 0.56, "optB88-vdW": 0.81}, "log10_rate_constant_per_second": {"r²SCAN+rVV10": [9.2, 10.9, 12.0, 12.8], "rev-vdW-DF2": [11.3, 12.6, "at once", "at once"], "optB88-vdW": [8.4, 10.2, 11.5, 12.3], "spread": [2.9, 2.4, null, null]}}, "log10_chance_that_a_colliding_molecule_reacts_before_it_leaves": {"r²SCAN+rVV10": [-3.7, -3.2, -2.9, -2.7], "rev-vdW-DF2": [-4.6, -4.0, -3.5, -3.2], "optB88-vdW": [-5.2, -4.4, -3.9, -3.5], "spread": [1.5, 1.2, 1.0, 0.8]}, "log10_rate_per_site_per_second": {"r²SCAN+rVV10": [-1.2, 1.4, 2.3, 2.5], "rev-vdW-DF2": [0.1, 1.2, 1.6, 1.9], "optB88-vdW": [0.0, 0.8, 1.3, 1.6], "spread": [1.3, 0.6, 1.0, 0.9]}}]}, "notes_on_the_results": {"doubts": ["The layer is crowded, in that its weakest molecule gains 0.4 eV less than a lone one in r²SCAN+rVV10. Any one molecule's loss can relieve that, so a fast loss may only thin the layer.", "Of the layer's molecules, 2 broke further as it was packed. Only the others were tried, and the best held of those where the better-held half has none.", "No bound state of the whole molecule was found."]}, "run_times": ["r²SCAN+rVV10 relaxation, with the learned potential PET-MAD choosing the steps, 8 runs (152 to 170 atoms): 234 to 783 s each on 16 vCPUs (AMD EPYC, Intel Xeon).", "r²SCAN+rVV10 single point, with a search for lower electronic states, 14 runs (152 to 170 atoms): 1,556 to 6,570 s each on 16 vCPUs (AMD EPYC, Intel Xeon).", "r²SCAN+rVV10 relaxation of a molecule in the DFT code, with the learned potential PET-MAD choosing the steps, 3 runs (2 to 18 atoms): 13 to 93 s each on 8 vCPUs (AMD EPYC, Intel Xeon).", "r²SCAN+rVV10 single point of a molecule in the DFT code, with a search for lower electronic states, 3 runs (2 to 18 atoms): 18 to 126 s each on 8 vCPUs (AMD EPYC, Intel Xeon).", "search for the step's paths with the learned potential PET-MAD and D3(BJ) (170 atoms): 4,086 s on 32 vCPUs (Intel Xeon).", "r²SCAN+rVV10 search for saddles and their ends in the DFT code, with the learned potential PET-MAD choosing the steps, 7 runs (170 atoms): 3,609 to 24,044 s each on 16 vCPUs (AMD EPYC, Intel Xeon).", "anneals by molecular dynamics, and relaxations with a learned potential, and not DFT, 2 runs (152 atoms): 49 to 78 s each on one shared H100.", "rev-vdW-DF2 single point of a molecule in the DFT code, with a search for lower electronic states, 3 runs (2 to 18 atoms): 10 to 258 s each on 8 vCPUs (AMD EPYC, Intel Xeon).", "optB88-vdW single point of a molecule in the DFT code, with a search for lower electronic states, 3 runs (2 to 18 atoms): 10 to 255 s each on 8 vCPUs (AMD EPYC, Intel Xeon).", "RPBE single point of a molecule in the DFT code, with a search for lower electronic states, 3 runs (2 to 18 atoms): 6 to 199 s each on 8 vCPUs (AMD EPYC, Intel Xeon).", "rev-vdW-DF2 single point, with a search for lower electronic states (168 atoms): 840 s on 16 vCPUs (AMD EPYC).", "optB88-vdW single point, with a search for lower electronic states (168 atoms): 2,240 s on 16 vCPUs (Intel Xeon).", "RPBE single point, with a search for lower electronic states (168 atoms): 777 s on 16 vCPUs (AMD EPYC).", "rev-vdW-DF2 single points on 4 structures in the DFT code, with a search for lower electronic states, 2 runs (170 atoms): 6,059 to 9,915 s each on 16 vCPUs (Intel Xeon).", "optB88-vdW single points on 4 structures in the DFT code, with a search for lower electronic states, 2 runs (170 atoms): 3,012 to 4,514 s each on 16 vCPUs (AMD EPYC).", "RPBE single points on 4 structures in the DFT code, with a search for lower electronic states, 2 runs (170 atoms): 3,745 to 8,233 s each on 16 vCPUs (AMD EPYC, Intel Xeon).", "r²SCAN+rVV10 force constants by finite differences in the DFT code, 9 runs (152 to 170 atoms): 815 to 9,290 s each on 16 vCPUs (AMD EPYC, Intel Xeon).", "r²SCAN+rVV10 force constants by finite differences in the DFT code, 2 runs (2 to 18 atoms): 25 to 590 s each on 8 vCPUs (AMD EPYC)."]}